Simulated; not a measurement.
{"material": "amorphous SiO₂/largely crystalline HfO₂ with an oxide layer of 50% Lu and 50% P", "family": "dipole layers between amorphous silica and largely crystalline hafnia", "design": {"dopant": "P", "codopant": "Lu", "share": 50}, "added_cations_1e14_per_cm2": {"Lu": 3.63, "P": 3.63}, "method": "Learned potentials made this structure. NEP89 quenched the two films, and PET-MAD relaxed them, and then, with every mass set to 25 u, melted the middle of the stack at 5000 K, held it at 3200 K for 4.5 ps, cooled it to 1400 K in 9 ps and then to 100 K, and relaxed it. r²SCAN at 500 eV (PAW, Γ point, dipole correction) then relaxed it for up to 12 steps, towards 0.12 eV/Å. Atoms tagged 0 stayed where the potentials put them, and those tagged 2 moved as one body. The undoped stacks' and crystalline oxides' values were calculated beforehand in the DFT code, with the same PAW files. A threshold shift is the vacuum step of a blank, which is the same stack with a layer of HfO₂, less this stack's. In trials with P alone, no chain of bonds joined the silica to the hafnia in 3 of 16 cells. The shift of such a cell is that of two separate faces with the oxide between them, and not of a bonded gate stack.", "check_against_measurements": "This method missed its check: for six elements, differences between mean shifts were 0.32 V off, where 0.25 was allowed and predicting no change gives 0.44. That supports a large change's direction, and not its size. The other quantities are unchecked. No measured shift was compared for Lu. No measured shift was compared for P.", "limits": "There is no silicon channel, gate metal or fixed charge, and the layer was put at the interface by hand. The potentials have no explicit long-range electrostatics. PET-MAD's energies favour large dipoles more than r²SCAN's do, so it probably exaggerates differences between layers. The slab's free faces can set its gap. The melt's height is fixed by an assumed volume for each oxide, which the added thickness mostly repeats.", "note": "This is one small glass. Its step scatters from glass to glass by 0.6 to 1.2 V, depending on the layer, so only the mean of many is a prediction. A state's shares are as the DFT code divides it among the atoms, and another division would give other shares.", "zero_of_the_shifts": "The blank only adds HfO₂ to HfO₂, which should shift nothing, yet its vacuum step lies 0.26 ± 0.05 V from that of the stack with no layer, for an unknown cause. So the zero of these shifts is unsure by about that much, and those from the blank were mostly more negative than the measured ones.", "threshold_shift_of_all_cells_V": {"mean": -0.295, "standard_error": 0.094, "cells": 126, "mean_from_the_stack_with_no_layer": -0.034}, "r2SCAN": {"vacuum_step_hafnia_less_silica_eV": -2.123, "slab_gap_eV": 3.797, "highest_filled_state_shares": {"Si": 0.0, "O": 0.88, "Hf": 0.05, "Lu": 0.08, "P": 0.0}, "lowest_empty_state_shares": {"Si": 0.0, "O": 0.4, "Hf": 0.6, "Lu": 0.0, "P": 0.0}, "threshold_shift_V": 0.65, "largest_force_left_eV_per_angstrom": 0.159, "dopants": {"Lu": {"effective_coordination_number": 5.67, "oxygen_bond_angstrom": 2.196, "share_of_its_oxygens_on_Si": 0.12, "share_of_its_oxygens_on_Hf": 0.71}, "P": {"effective_coordination_number": 3.93, "oxygen_bond_angstrom": 1.541, "share_of_its_oxygens_on_Si": 0.0, "share_of_its_oxygens_on_Hf": 0.6}}, "Si_O_Si_bridges": 48, "oxygens_on_one_Si": 1, "O_O_bonds": 0}, "structure_from_the_learned_potentials": {"cell_angstrom": [10.5, 10.5, 30.0], "elements": "Si Si O O O O O Si O O Si O O O Si O O O Si O O Si Si O O O O Si O O O O Si O Si O Si O Si O O O O O Si O Si Si Si O O Si Si O O O O O O Si O O O O O Si O Si Si O Si O O O O Hf O Hf Hf Hf O O O O O O Hf Hf Hf O O O Hf Hf Hf O O O O O Hf O O O O Hf Hf O O Hf O Hf O O O Hf Hf O O O Hf Hf O O Hf O Hf Hf O Hf O Hf O O O O O O O O O O O O O O Lu O O O O O O O O O Lu O P P Lu O O P Lu O P O", "tags": "000111010100000011001001000110110001111011011111100000000101101100010110222122122112112112122112112122221111222212121212121111222122111111112222111111111111111111111111", "positions_angstrom": [[7.484, 8.54, 6.374], [7.099, 0.85, 6.363], [1.597, 6.34, 6.032], [5.619, 0.483, 12.07], [5.558, 4.3, 12.346], [8.336, 0.039, 11.65], [4.735, 9.194, 9.041], [1.75, 9.035, 11.971], [6.748, 2.186, 5.496], [0.359, 0.77, 11.154], [2.865, 2.581, 6.499], [6.34, 3.605, 7.607], [8.898, 7.745, 6.421], [1.711, 3.65, 6.062], [1.023, 4.974, 6.673], [5.766, 0.5, 7.262], [3.163, 7.743, 15.898], [8.144, 4.796, 12.115], [5.43, 6.338, 6.138], [4.28, 2.982, 5.859], [7.147, 2.452, 11.246], [6.027, 9.98, 8.513], [9.657, 0.68, 8.193], [9.856, 5.158, 10.137], [5.428, 6.012, 7.753], [2.886, 7.628, 7.989], [1.308, 4.886, 8.275], [4.034, 3.859, 11.986], [1.696, 6.236, 10.452], [9.919, 5.189, 6.482], [6.674, 0.345, 9.697], [9.965, 3.082, 11.599], [6.574, 5.019, 8.39], [10.076, 2.051, 8.987], [5.82, 3.424, 6.066], [1.678, 2.873, 10.298], [6.963, 0.831, 11.201], [3.756, 2.343, 12.589], [1.794, 6.058, 12.068], [6.456, 7.503, 5.708], [3.683, 1.136, 10.304], [0.328, 5.466, 12.552], [7.07, 8.876, 7.922], [2.16, 7.541, 12.648], [6.868, 4.053, 11.411], [6.605, 4.752, 9.97], [9.701, 4.676, 11.673], [4.037, 0.868, 11.88], [9.752, 10.087, 10.924], [3.097, 2.569, 8.098], [2.08, 8.963, 5.903], [1.762, 10.338, 6.733], [2.645, 7.499, 6.384], [8.332, 1.097, 7.383], [2.472, 10.2, 8.177], [7.482, 9.965, 5.562], [10.321, 6.966, 8.432], [2.468, 8.9, 10.408], [4.007, 6.961, 5.695], [0.587, 5.86, 9.351], [3.136, 10.144, 12.512], [2.395, 1.121, 5.978], [9.458, 10.024, 9.32], [4.029, 3.721, 10.352], [0.201, 0.15, 7.062], [9.241, 6.435, 7.311], [7.943, 5.784, 8.002], [0.235, 2.225, 10.478], [3.154, 8.936, 8.911], [0.121, 8.847, 11.473], [3.132, 2.547, 9.684], [5.884, 4.93, 5.41], [5.624, 4.103, 22.574], [5.626, 7.603, 22.567], [8.151, 0.61, 22.768], [8.861, 7.474, 20.506], [8.148, 7.608, 22.765], [4.367, 0.603, 24.151], [3.509, 0.481, 20.381], [9.617, 4.105, 24.163], [2.897, 7.6, 22.758], [0.212, 7.789, 19.358], [4.898, 9.537, 20.614], [0.376, 0.616, 22.569], [2.239, 2.254, 21.002], [9.966, 5.633, 20.558], [4.368, 4.101, 24.156], [6.237, 2.442, 18.931], [8.34, 8.106, 16.503], [5.657, 2.355, 24.531], [5.985, 1.762, 16.961], [0.373, 4.103, 22.58], [9.617, 7.606, 24.152], [6.073, 5.728, 18.672], [3.495, 4.01, 20.63], [3.218, 2.349, 24.585], [2.432, 9.235, 20.94], [9.775, 2.565, 20.474], [0.409, 9.358, 24.514], [5.395, 7.526, 19.291], [1.785, 9.354, 23.046], [0.375, 7.602, 22.569], [2.901, 0.606, 22.76], [3.218, 9.351, 24.572], [7.421, 4.089, 19.059], [8.681, 0.753, 20.58], [8.574, 4.137, 20.663], [2.862, 7.991, 18.492], [8.467, 5.861, 24.584], [9.62, 0.607, 24.154], [5.628, 0.613, 22.572], [1.781, 2.353, 23.059], [8.8, 9.028, 14.804], [5.657, 9.354, 24.518], [7.305, 2.402, 20.997], [7.033, 5.856, 23.056], [0.884, 9.474, 18.346], [8.149, 4.106, 22.777], [9.945, 5.014, 18.071], [3.219, 5.856, 24.582], [3.971, 7.764, 20.668], [7.036, 9.358, 23.055], [10.264, 0.126, 19.559], [8.018, 7.563, 18.773], [10.339, 10.164, 15.138], [7.462, 0.776, 19.043], [4.366, 7.6, 24.146], [1.781, 5.85, 23.059], [8.47, 9.357, 24.583], [0.971, 5.93, 19.264], [0.408, 5.858, 24.53], [7.033, 2.357, 23.061], [2.185, 4.034, 19.016], [1.491, 9.899, 16.326], [4.626, 2.34, 20.174], [2.187, 0.451, 18.903], [4.771, 5.456, 20.297], [2.264, 5.932, 20.859], [7.932, 9.314, 20.913], [9.716, 9.429, 17.153], [8.469, 2.356, 24.59], [5.657, 5.855, 24.523], [0.409, 2.353, 24.533], [2.898, 4.102, 22.774], [1.946, 6.067, 17.326], [7.662, 5.652, 16.947], [6.43, 9.324, 18.865], [4.705, 0.283, 18.365], [9.732, 6.494, 16.053], [7.464, 5.963, 20.942], [1.339, 3.538, 15.872], [10.355, 2.233, 17.443], [5.114, 4.0, 18.097], [4.448, 0.104, 15.774], [9.32, 3.949, 15.911], [3.47, 2.026, 16.992], [3.176, 4.094, 17.092], [1.1, 9.653, 13.645], [9.161, 5.29, 16.773], [4.631, 1.025, 16.959], [0.904, 2.109, 19.264], [4.374, 6.173, 17.331], [10.172, 1.735, 15.043], [0.014, 2.837, 16.063], [2.953, 9.503, 14.82], [6.592, 8.76, 16.87], [3.134, 7.085, 17.239], [2.956, 4.975, 12.468]]}, "structure_after_r2SCAN": {"cell_angstrom": [10.5, 10.5, 30.0], "elements": "Si Si O O O O O Si O O Si O O O Si O O O Si O O Si Si O O O O Si O O O O Si O Si O Si O Si O O O O O Si O Si Si Si O O Si Si O O O O O O Si O O O O O Si O Si Si O Si O O O O Hf O Hf Hf Hf O O O O O O Hf Hf Hf O O O Hf Hf Hf O O O O O Hf O O O O Hf Hf O O Hf O Hf O O O Hf Hf O O O Hf Hf O O Hf O Hf Hf O Hf O Hf O O O O O O O O O O O O O O Lu O O O O O O O O O Lu O P P Lu O O P Lu O P O", "tags": "000111010100000011001001000110110001111011011111100000000101101100010110222122122112112112122112112122221111222212121212121111222122111111112222111111111111111111111111", "positions_angstrom": [[7.484, 8.54, 6.374], [7.099, 0.85, 6.363], [1.597, 6.34, 6.032], [5.693, 0.504, 12.083], [5.606, 4.25, 12.34], [8.357, -0.003, 11.62], [4.735, 9.194, 9.041], [1.695, 8.958, 11.836], [6.748, 2.186, 5.496], [0.38, 0.679, 11.087], [2.865, 2.581, 6.499], [6.34, 3.605, 7.607], [8.898, 7.745, 6.421], [1.711, 3.65, 6.062], [1.023, 4.974, 6.673], [5.766, 0.5, 7.262], [3.305, 7.042, 15.375], [8.188, 4.757, 12.123], [5.43, 6.338, 6.138], [4.28, 2.982, 5.859], [7.218, 2.44, 11.198], [6.027, 9.98, 8.513], [9.657, 0.68, 8.193], [9.872, 5.141, 10.145], [5.428, 6.012, 7.753], [2.886, 7.628, 7.989], [1.308, 4.886, 8.275], [4.089, 3.808, 11.965], [1.727, 6.174, 10.437], [9.919, 5.189, 6.482], [6.683, 0.343, 9.687], [10.019, 3.038, 11.595], [6.574, 5.019, 8.39], [10.076, 2.051, 8.987], [5.82, 3.424, 6.066], [1.72, 2.802, 10.315], [7.007, 0.823, 11.182], [3.796, 2.308, 12.591], [1.84, 5.973, 12.038], [6.456, 7.503, 5.708], [3.769, 1.125, 10.289], [0.381, 5.406, 12.55], [7.07, 8.876, 7.922], [2.223, 7.479, 12.572], [6.917, 4.028, 11.394], [6.628, 4.748, 9.971], [9.741, 4.625, 11.668], [4.105, 0.826, 11.87], [9.74, 10.022, 10.868], [3.097, 2.569, 8.098], [2.08, 8.963, 5.903], [1.762, 10.338, 6.733], [2.645, 7.499, 6.384], [8.332, 1.097, 7.383], [2.472, 10.2, 8.177], [7.482, 9.965, 5.562], [10.321, 6.966, 8.432], [2.432, 8.84, 10.354], [4.007, 6.961, 5.695], [0.586, 5.851, 9.345], [3.254, 10.051, 12.393], [2.395, 1.121, 5.978], [9.43, 9.999, 9.274], [4.057, 3.705, 10.339], [0.201, 0.15, 7.062], [9.241, 6.435, 7.311], [7.943, 5.784, 8.002], [0.268, 2.165, 10.471], [3.154, 8.936, 8.911], [0.084, 8.726, 11.326], [3.17, 2.514, 9.679], [5.884, 4.93, 5.41], [5.578, 3.306, 21.849], [5.58, 6.806, 21.842], [8.105, -0.187, 22.043], [8.789, 6.721, 19.789], [8.102, 6.811, 22.04], [4.321, -0.194, 23.426], [3.429, -0.289, 19.854], [9.571, 3.308, 23.438], [2.851, 6.803, 22.033], [0.176, 6.955, 18.743], [4.808, 8.768, 19.84], [0.331, -0.181, 21.845], [2.098, 1.547, 20.268], [9.82, 4.88, 19.987], [4.323, 3.304, 23.432], [6.068, 1.503, 18.462], [8.451, 7.531, 15.868], [5.611, 1.558, 23.806], [5.893, 1.456, 16.323], [0.327, 3.306, 21.855], [9.571, 6.809, 23.427], [5.851, 4.846, 18.22], [3.403, 3.207, 19.773], [3.172, 1.552, 23.861], [2.288, 8.438, 20.22], [9.683, 1.812, 19.633], [0.363, 8.561, 23.789], [5.413, 6.743, 18.564], [1.74, 8.557, 22.322], [0.329, 6.805, 21.844], [2.855, -0.191, 22.036], [3.172, 8.554, 23.847], [7.137, 3.202, 18.449], [8.676, -0.045, 19.896], [8.478, 3.356, 19.885], [2.903, 7.192, 17.927], [8.422, 5.064, 23.86], [9.575, -0.19, 23.43], [5.582, -0.184, 21.847], [1.735, 1.556, 22.335], [9.065, 8.55, 14.279], [5.611, 8.557, 23.794], [7.276, 1.566, 20.309], [6.987, 5.059, 22.331], [1.002, 8.652, 17.879], [8.103, 3.31, 22.052], [9.56, 4.142, 17.597], [3.173, 5.059, 23.858], [3.925, 6.972, 19.936], [6.99, 8.561, 22.33], [10.322, -0.655, 19.0], [8.083, 6.966, 18.032], [10.398, 9.781, 14.898], [7.467, -0.009, 18.348], [4.32, 6.804, 23.421], [1.735, 5.054, 22.334], [8.424, 8.56, 23.858], [0.776, 5.06, 18.623], [0.362, 5.061, 23.806], [6.987, 1.56, 22.337], [1.921, 3.239, 18.229], [1.596, 9.148, 15.931], [4.573, 1.45, 19.852], [2.26, -0.27, 18.274], [4.525, 4.904, 19.879], [2.054, 5.033, 20.148], [7.847, 8.544, 20.225], [9.805, 8.744, 16.706], [8.423, 1.559, 23.865], [5.611, 5.058, 23.798], [0.363, 1.556, 23.808], [2.852, 3.305, 22.049], [1.803, 5.433, 16.671], [7.266, 4.709, 16.492], [6.409, 8.556, 18.137], [4.806, -0.182, 17.676], [9.345, 5.637, 15.572], [7.312, 5.19, 20.118], [1.033, 3.034, 15.312], [10.323, 1.205, 16.54], [4.6, 3.143, 18.027], [4.686, -0.496, 15.13], [8.983, 3.127, 15.422], [3.375, 1.326, 16.159], [2.959, 3.359, 16.354], [1.178, 9.541, 13.377], [8.751, 4.447, 16.302], [4.684, 0.516, 16.241], [0.84, 1.297, 18.492], [4.225, 5.247, 16.764], [10.035, 1.248, 14.161], [-0.213, 2.177, 15.33], [3.037, 8.907, 14.387], [6.699, 8.19, 16.126], [3.094, 6.302, 16.648], [3.008, 4.917, 12.484]]}, "run_times": ["melt and quench of 2 cells with the learned potential PET-MAD, 64 runs (168 atoms): 2,691 to 5,800 s each on 4 vCPUs (AMD EPYC, Intel Xeon).", "r²SCAN relaxation, 128 runs (168 atoms): 142 to 1,393 s each on 16 vCPUs (AMD EPYC, Intel Xeon).", "HSE06 single point, 4 runs (168 atoms): 432 to 876 s each on 16 vCPUs (AMD EPYC, Intel Xeon)."]}